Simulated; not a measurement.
{"material": "A free film of hexagonal (P-3m1) La2O3 with (0001) faces, 6 layers of cations thick, in a 2×2 cell, at its crystal's own lattice, bare, doped with 1 × (1 Si for La and 1 N for O) in the cell", "series": ["A free film of hexagonal (P-3m1) La2O3 with (0001) faces, 6 layers of cations thick, in a 2×2 cell, at its crystal's own lattice, bare, doped with 1 × (a dopant's neutral group) in the cell. What changes is the dopant."], "method": "Plane-wave PAW DFT in VASP 6.6.1, with static nuclei and a 600 eV cutoff, on a neutral periodic film of La23SiO35N with 14 Å of vacuum and a dipole correction. It was cut from the crystal's r²SCAN+rVV10 structure (indexed on a cell of 3.927, 3.927 and 6.079 Å at 90.0°, 90.0° and 120.0°), with a face of 7.855 × 7.855 Å at 60.0°. Energies are on a 1×2 k-mesh that is shifted off Γ. Levels are on a 2×2 one with Γ, which can miss a band's edge, and so are HSE06's energies, as differences from r²SCAN+rVV10's. One-shot HSE06 is HSE06's energy and levels on r²SCAN+rVV10's orbitals, without self-consistency. There is no vibrational energy, substrate or electrode. The cell has 24 cation sites, 4 in each layer, so the dopants aren't dilute. At each depth the learned potential PET-MAD, with an electrostatic term of ours, searched their sites and surroundings, from the undoped film's r²SCAN+rVV10 structure. The dopants stay in the named layers of cations, or for an anion beside them, and anything that only balances their charge may lie about a layer further. The middle is only 2 layers under a face's, so it isn't the bulk. It is both central layers, which dopants may share, so the sign of the vacuum's step there can depend on which the search took. r²SCAN+rVV10 relaxed the lowest few, with every atom free and steps from PET-MAD, and the other functionals' values are single points on the lowest that keeps the phase, or failing that the lowest. For the solution energy the undoped film takes up 1 cation of α-cristobalite and 1 NH3 and gives off 1 cation of hexagonal La2O3 and 1.5 H2O, with molecules as free ones at 0 K. By our own mark, a doped film keeps its phase if the bonds of the half of its cations that lie furthest from the dopants are, as vectors, within 0.16 Å of the undoped film's on average.", "known_errors": ["r²SCAN+rVV10's segregation energies, against 4 estimated from annealed surfaces (Y in ZrO2 and Al2O3, Ca in MgO and Mg in Al2O3): 143% off on average (our mark is 50%), and 3 are too large in size; 4 of 4 have the right sign. This missed our marks. Their trends across dopants, and the solution energies, are unchecked.", "The crystals' ionisation energies in HSE06, one-shot or self-consistent, against 9 from photoemission on oxides and GaN: 7% off on average (our mark is 10%), and 3 are too large in size; the changes between them are 71% off (mark 50%), and 24 of 27 go the right way. This missed our marks.", "A search with twice the effort, from another seed, found a lower form, by over 0.05 eV a cell, in 3 of 35 of the dopants' depths that keep their phase. The largest gain was 1.05 eV a cell, or 70% of their mean solution energy.", "In PBEsol, Quantum ESPRESSO's energies for each area differ from VASP's by 1.1% on average, in 82 of our bare films.", "On average over the 28 of our bare La2O3 films that had both, one-shot HSE06 differs from self-consistent HSE06 by 0.1% in the energy for each area, +0.13 eV (+2.4%) in the ionisation energy and +0.15 eV (+3.5%) in the gap.", "A dopant's own empty level may be further off. One-shot gaps are wider than self-consistent ones by 10% in TiO2, 32% in CeO2, and within 5% of them in our other compounds that had both.", "A doped film often has several nearly tied forms, and which is lowest can change the vacuum's step by 1 eV, or as much as its whole size."], "doubts": ["Some of these results are doubtful; see the notes after them."], "thickness_at_the_crystal's_density_nm": 1.82, "segregation_energy_eV_per_Si": {"about": "The film's energy with the dopants there, over that with them in its middle.", "in the top layer": {"r²SCAN+rVV10": -1.561, "r²SCAN": -1.641, "PBEsol": -1.735, "LDA": -1.832, "one-shot HSE06": -1.91, "methods_agree_on_the_sign": "yes"}, "in the second layer": {"r²SCAN+rVV10": -0.221, "r²SCAN": -0.184, "PBEsol": -0.137, "LDA": -0.166, "one-shot HSE06": -0.109, "methods_agree_on_the_sign": "yes"}}, "about_the_edges": "Against the vacuum beside each face. The film's own edges are its last filled and first empty levels, wherever in the film they lie.", "the_undoped_film's_own_edges_eV": {"r²SCAN+rVV10": {"top": {"ionisation_energy": 5.73, "electron_affinity": 1.34}, "bottom": {"ionisation_energy": 5.73, "electron_affinity": 1.34}, "gap": 4.39}, "one-shot HSE06": {"top": {"ionisation_energy": 6.44, "electron_affinity": 0.96}, "bottom": {"ionisation_energy": 6.44, "electron_affinity": 0.96}, "gap": 5.48}}, "about_the_sites": "Coordinations are Hoppe's effective ones, with their weighted bond lengths, and charges are Bader's.", "with_the_dopants": {"in the top layer": {"search": "PET-MAD relaxed 900 starts, of which 0 left the phase, and r²SCAN+rVV10 relaxed 3. Of PET-MAD's starts, 1 came from the forms that like dopants or hosts take. The others ended +0.00 and +0.02 eV from this one.", "r²SCAN+rVV10_change_in_the_bonds_far_from_them_A": 0.03, "that_change_in_each_layer_from_the_top_A": [1.62, 0.62, 0.26, 0.05, 0.02, 0.02], "solution_energy_eV_per_Si": {"r²SCAN+rVV10": 1.866, "r²SCAN": 1.736, "PBEsol": 1.422, "LDA": 1.611, "one-shot HSE06": 1.311, "methods_agree_on_the_sign": "yes"}, "change_from_the_undoped_film_in_the_top's_vacuum_over_the_bottom's_eV": {"r²SCAN+rVV10": -0.46, "r²SCAN": -0.46, "PBEsol": -0.44, "LDA": -0.45}, "the_film's_own_edges_eV": {"r²SCAN+rVV10": {"top": {"ionisation_energy": 3.99, "electron_affinity": 1.32}, "bottom": {"ionisation_energy": 4.45, "electron_affinity": 1.78}, "gap": 2.67}, "one-shot HSE06": {"top": {"ionisation_energy": 4.57, "electron_affinity": 0.88}, "bottom": {"ionisation_energy": 5.03, "electron_affinity": 1.34}, "gap": 3.69}}, "r²SCAN+rVV10_sites": [{"what": "Si", "depth_under_the_top_layer_A": 0.56, "coordination": 4.0, "bond_A": 1.698, "bader_charge_e": 3.12}, {"what": "N", "depth_under_the_top_layer_A": 0.35, "distances_to_those_before_A": [1.73], "as": "1 N on 4 cations at 2.37 Å, -2.03 e"}]}, "in the second layer": {"search": "PET-MAD relaxed 573 starts, of which 11 left the phase, and r²SCAN+rVV10 relaxed 3. Of PET-MAD's starts, 1 came from the forms that like dopants or hosts take. The others ended +0.10 and +0.48 eV from this one.", "r²SCAN+rVV10_change_in_the_bonds_far_from_them_A": 0.07, "that_change_in_each_layer_from_the_top_A": [0.31, 0.59, 0.18, 0.06, 0.04, 0.04], "solution_energy_eV_per_Si": {"r²SCAN+rVV10": 3.206, "r²SCAN": 3.193, "PBEsol": 3.02, "LDA": 3.277, "one-shot HSE06": 3.112, "methods_agree_on_the_sign": "yes"}, "change_from_the_undoped_film_in_the_top's_vacuum_over_the_bottom's_eV": {"r²SCAN+rVV10": 0.4, "r²SCAN": 0.4, "PBEsol": 0.35, "LDA": 0.36}, "the_film's_own_edges_eV": {"r²SCAN+rVV10": {"top": {"ionisation_energy": 5.39, "electron_affinity": 1.71}, "bottom": {"ionisation_energy": 4.99, "electron_affinity": 1.32}, "gap": 3.68}, "one-shot HSE06": {"top": {"ionisation_energy": 5.99, "electron_affinity": 1.32}, "bottom": {"ionisation_energy": 5.6, "electron_affinity": 0.92}, "gap": 4.67}}, "r²SCAN+rVV10_sites": [{"what": "Si", "depth_under_the_top_layer_A": 3.69, "coordination": 4.0, "bond_A": 1.689, "bader_charge_e": 3.14}, {"what": "N", "depth_under_the_top_layer_A": 5.42, "distances_to_those_before_A": [1.73], "as": "1 N on 4 cations at 2.20 Å, -1.97 e"}]}, "in the middle": {"search": "PET-MAD relaxed 573 starts, of which 163 left the phase, and r²SCAN+rVV10 relaxed 3. Of PET-MAD's starts, 1 came from the forms that like dopants or hosts take. The others ended +0.20 and +0.37 eV from this one.", "r²SCAN+rVV10_change_in_the_bonds_far_from_them_A": 0.15, "that_change_in_each_layer_from_the_top_A": [0.13, 0.11, 0.21, 0.57, 0.27, 0.21], "solution_energy_eV_per_Si": {"r²SCAN+rVV10": 3.427, "r²SCAN": 3.377, "PBEsol": 3.157, "LDA": 3.444, "one-shot HSE06": 3.221, "methods_agree_on_the_sign": "yes"}, "change_from_the_undoped_film_in_the_top's_vacuum_over_the_bottom's_eV": {"r²SCAN+rVV10": 0.31, "r²SCAN": 0.31, "PBEsol": 0.26, "LDA": 0.27}, "the_film's_own_edges_eV": {"r²SCAN+rVV10": {"top": {"ionisation_energy": 5.25, "electron_affinity": 1.48}, "bottom": {"ionisation_energy": 4.95, "electron_affinity": 1.17}, "gap": 3.77}, "one-shot HSE06": {"top": {"ionisation_energy": 5.85, "electron_affinity": 1.26}, "bottom": {"ionisation_energy": 5.54, "electron_affinity": 0.95}, "gap": 4.59}}, "r²SCAN+rVV10_sites": [{"what": "Si", "depth_under_the_top_layer_A": 10.03, "coordination": 4.0, "bond_A": 1.691, "bader_charge_e": 3.14}, {"what": "N", "depth_under_the_top_layer_A": 11.78, "distances_to_those_before_A": [1.75], "as": "1 N on 4 cations at 2.22 Å, -1.98 e"}]}}, "r²SCAN+rVV10_structure_with_the_dopants_in_the_top_layer": {"cell_A": [[7.855, 0.0, 0.0], [3.927, 6.803, 0.0], [0.0, 0.0, 30.9]], "fractional_positions": {"O": "0.6312 0.6965 0.7731; 0.3016 0.3560 0.7637; 0.1990 0.9208 0.7413; 0.8390 0.9204 0.7413; 0.4647 0.0297 0.6801; 0.9784 0.5421 0.6770; 0.4374 0.5426 0.6769; 0.9787 0.0010 0.6724; 0.6326 0.6933 0.6188; 0.1330 0.1953 0.6184; 0.6302 0.1951 0.6184; 0.2864 0.8480 0.5660; 0.8242 0.8479 0.5660; 0.2859 0.3867 0.5656; 0.7991 0.3603 0.5596; 0.4656 0.0271 0.4955; 0.9667 0.0251 0.4913; 0.4629 0.5296 0.4910; 0.9661 0.5295 0.4909; 0.1319 0.6947 0.4230; 0.6315 0.1939 0.4224; 0.1330 0.1939 0.4224; 0.6315 0.6954 0.4222; 0.7987 0.3611 0.3656; 0.2983 0.3619 0.3647; 0.7993 0.8608 0.3645; 0.2984 0.8608 0.3644; 0.9643 0.5262 0.2959; 0.4682 0.5258 0.2958; 0.9635 0.0310 0.2957; 0.4652 0.0286 0.2951; 0.1319 0.6947 0.2282; 0.6316 0.6950 0.2272; 0.1323 0.1943 0.2270; 0.6318 0.1943 0.2269", "La": "0.4733 0.0159 0.7537; 0.9556 0.5214 0.7495; 0.4791 0.5242 0.7494; 0.3080 0.8685 0.6460; 0.7992 0.3597 0.6460; 0.7824 0.8681 0.6460; 0.3047 0.3491 0.6443; 0.6318 0.6947 0.5439; 0.1329 0.1931 0.5437; 0.6323 0.1931 0.5437; 0.1315 0.6955 0.5323; 0.7986 0.3614 0.4454; 0.2996 0.3593 0.4433; 0.7966 0.8618 0.4432; 0.3001 0.8618 0.4432; 0.6327 0.1956 0.3436; 0.1300 0.1957 0.3436; 0.6331 0.6925 0.3435; 0.1319 0.6944 0.3434; 0.2990 0.8619 0.2471; 0.7975 0.8621 0.2470; 0.2994 0.3600 0.2470; 0.7987 0.3610 0.2465", "N": "0.8341 0.2893 0.7334", "Si": "0.9606 0.0374 0.7267"}}, "notes_on_the_results": {"doubts": ["With the host's own atoms put back, the film with the dopants in the top layer relaxes in PET-MAD to 1.00 eV over the undoped film, so its values probably include a lasting rearrangement of the host.", "PET-MAD hasn't shown that the film with the dopants in the middle returns to its phase with the host's own atoms put back, so its values may include a lasting rearrangement of the host."]}, "run_times": ["a crystal's r²SCAN+rVV10 relaxation in VASP, with steps from PET-MAD, 2 runs (5 to 12 atoms): 447 to 461 s each on 8 vCPUs (AMD EPYC).", "a search of the faces with the learned potential PET-MAD, 4 runs (15 to 60 atoms): 76 to 235 s each on 16 vCPUs (AMD EPYC, Intel Xeon).", "a film's r²SCAN+rVV10 relaxation in VASP, with steps from PET-MAD (15 atoms): 491 s on 8 vCPUs (Intel Xeon).", "a film's r²SCAN+rVV10 relaxation in VASP, with steps from PET-MAD, 14 runs (60 atoms): 1,092 to 2,680 s each on 16 vCPUs (AMD EPYC, Intel Xeon).", "a search of the dopants' sites with the learned potential PET-MAD, 12 runs (60 atoms): 214 to 1,076 s each on 32 vCPUs (AMD EPYC, Intel Xeon).", "a search of the dopants' sites with the learned potential PET-MAD, 3 runs (60 atoms): 20 to 47 s each on 8 vCPUs (AMD EPYC).", "a film's single points in VASP, in r²SCAN+rVV10, r²SCAN, PBEsol and the LDA, with Bader's charges by critic2, 4 runs (60 atoms): 2,380 to 2,522 s each on 16 vCPUs (AMD EPYC, Intel Xeon).", "a film's one-shot HSE06 single point in VASP, after one in r²SCAN+rVV10, 4 runs (60 atoms): 1,640 to 2,888 s each on 32 vCPUs (AMD EPYC, Intel Xeon).", "a crystal's single points in VASP, in r²SCAN+rVV10, r²SCAN, PBEsol and the LDA, with Bader's charges by critic2, 3 runs (5 to 20 atoms): 186 to 705 s each on 8 vCPUs (AMD EPYC).", "a crystal's one-shot HSE06 single point in VASP, after one in r²SCAN+rVV10 (20 atoms): 252 s on 16 vCPUs (AMD EPYC).", "a crystal's one-shot HSE06 single point in VASP, after one in r²SCAN+rVV10, 2 runs (5 to 12 atoms): 104 to 155 s each on 8 vCPUs (AMD EPYC).", "a molecule's r²SCAN+rVV10 relaxation in VASP, and its single points in the other functionals, 2 runs (3 to 4 atoms): 344 to 457 s each on 16 vCPUs (AMD EPYC, Intel Xeon)."]}